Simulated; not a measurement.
{"formula": "ZrIr2Zn", "space_group": "P4/mmm", "property": "relaxed structure and formation energy", "method": {"name": "r²SCAN", "program": "our DFT code", "known_error": "On alloys and other crystals with few anions or none in our tests, it missed measured formation enthalpies by 0.05 eV per atom and volumes by 1.5% on average. Its competing phases and elements may have used any of our builds. Put on one zero, their energies agreed within 0.13 meV per atom in nine of ten, but about one magnetic run in fifty ended in another state."}, "notes": ["A learned potential took the relaxation's first steps, and DFT finished it. No distortion of lower symmetry was looked for, except any that an order of spins or orbitals brings, so the crystal may be unstable against one.", "The values with spin–orbit coupling rest on a further run, with no atom moved. All the others leave it out. In our tests on six compounds, our DFT code and VASP differed by 0.01 eV per atom on average in the coupling's effect on the formation energy.", "The hull is built from a list of measured and predicted phases of these elements, in the same method. Most of those were relaxed by a learned potential and then loosely by DFT, which in a few left the potential's cell as it was.", "In our tests the cohesive energies of 22 transition metals missed by 0.4 eV per atom on average, and a compound carries its elements' errors in proportion.", "The states at the Fermi level are averaged over about 0.1 eV.", "The formation energy is relative to ω-Zr (lower in r²SCAN than its usual form), fcc Ir and hcp Zn."], "values": {"formation_energy_eV_per_atom": -0.698, "energy_above_hull_meV_per_atom": 37, "cohesive_energy_eV_per_atom": 6.05, "band_gap_eV": 0.0, "states_at_fermi_level_per_eV_per_atom": 0.4, "unenhanced_sommerfeld_coefficient_mJ_per_K2_per_mol_of_atoms": 0.94, "density_g_per_cm3": 14.31, "volume_Å3_per_atom": 15.7, "magnetic_order": "none", "formation_energy_with_spin_orbit_eV_per_atom": -0.681, "band_gap_with_spin_orbit_eV": 0.0, "states_at_fermi_level_with_spin_orbit_per_eV_per_atom": 0.4, "dimensions_of_bonding": 3, "is_polar": false, "nearest_neighbours_Å": {"Ir–Zn": 2.69, "Zr–Ir": 2.78}, "neighbours": {"Zr": "8 Ir at 2.78 Å, 2 Zn at 2.98 Å and 4 Zr at 3.24 Å", "Ir": "4 Zn at 2.69 Å, 4 Zr at 2.78 Å and 2 Ir at 2.82 and 3.14 Å", "Zn": "8 Ir at 2.69 Å and 2 Zr at 2.98 Å"}, "shortest_distances_of_other_pairs_Å": {"Zn–Zn": 3.24}, "lowest_mixture_of_other_formulas": [{"formula": "ZrIrZn", "space_group": "Cmcm", "share_of_atoms": 0.443, "formation_energy_eV_per_atom": -0.81, "structure_is_from": "Alexandria"}, {"formula": "ZrIr3", "space_group": "Pm-3m", "share_of_atoms": 0.409, "formation_energy_eV_per_atom": -0.802, "structure_is_from": "the Materials Project"}, {"formula": "Ir4Zn9", "space_group": "I4/mmm", "share_of_atoms": 0.148, "formation_energy_eV_per_atom": -0.305, "structure_is_from": "our own calculations"}], "energy_above_that_mixture_meV_per_atom": 34}, "structure": {"cell": {"a": 3.243, "c": 5.97}, "sites": [["Zr", "1a", 0, 0, 0], ["Ir", "2h", 0.5, 0.5, 0.2634], ["Zn", "1b", 0, 0, 0.5]], "relaxed_in": "r²SCAN", "before_relaxation": {"source": "a calculated one from the Open Quantum Materials Database", "space_group": "P4/mmm", "cell": {"a": 3.273, "c": 6.004}, "sites": [["Zr", "1a", 0, 0, 0], ["Ir", "2h", 0.5, 0.5, 0.2624], ["Zn", "1b", 0, 0, 0.5]]}}, "notes_on_the_results": {"notes": ["The crystal lies 37 meV per atom above another structure of this formula, one from the Materials Project in space group Fm-3m. That structure has a formation energy of −0.735 eV per atom and 15.6 Å³ per atom, and is listed with 4 atoms in its primitive cell. On its own mesh of k-points, that structure's gap is zero in r²SCAN.", "No lower state came from starting with parallel spins."]}, "run_times": {"relaxation_and_ground_state": ["The learned potential PET-MAD, first guess at the structure, which DFT may not use (4 atoms): 9 s on 4 vCPUs (AMD EPYC).", "Our DFT code, r²SCAN single point, 4 runs (4 atoms): from 6 s (486 k-points, light settings) to 12 s (150 k-points, spin-polarised) on 4 vCPUs (Intel Xeon), summing to 38 s.", "Our DFT code, r²SCAN relaxation (4 atoms, 576 k-points, 5 steps): 13 s on 4 vCPUs (Intel Xeon).", "Our DFT code, r²SCAN relaxation (4 atoms, 3,200 k-points, 5 steps): 18 s on 16 vCPUs (Intel Xeon).", "Our DFT code, r²SCAN single point with band energies (4 atoms, 720 k-points, bands at 306 k-points): 17 s on 4 vCPUs (Intel Xeon).", "Our DFT code, r²SCAN single point with density of states (4 atoms, 2,250 k-points): 25 s on 4 vCPUs (Intel Xeon).", "Our DFT code, r²SCAN+SOC single point with density of states (4 atoms, 2,250 k-points): 17 s on 16 vCPUs (Intel Xeon).", "Together these used 16 vCPU-minutes."]}}